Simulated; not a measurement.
{"formula": "GaSiTe3", "space_group": "P-31m", "property": "dielectric response", "method": {"name": "r²SCAN perturbation theory for the field, and r²SCAN+rVV10 finite displacements for the vibrations, at 0 K", "program": "dft", "known_error": "In our tests against measurements, in r²SCAN, electronic permittivities of main-group and closed-shell compounds were typically 4% too high (65 crystals), and static ones from 20 to 40 were 16% off (20, mostly measured at room temperature)."}, "notes": ["In our tests on crystals that have gaps under 1.5 eV and no Pb or Bi, the electronic permittivity was up to 40% off.", "The indices and the reflectance, at normal incidence, hold well below the gap and above the vibrations, and the polarisability is by Clausius and Mossotti's relation. A single permittivity is a mean over directions, and the single index and the reflectance follow from the mean electronic permittivity. The principal indices are listed lowest first, and the birefringence is their spread.", "Tensors have x along a and y in the plane of a and b, and a Born tensor is that of the atom at its site's listed position, with a row for each direction of the field.", "The listed frequencies are harmonic, at Γ and transverse, with each degenerate set given once. Stability away from Γ wasn't calculated.", "The remaining notes are on the crystal's structure and ground state.", "The ground state's two gaps alone don't show whether spin–orbit coupling has inverted the bands.", "With spin–orbit coupling a gap in r²SCAN+rVV10 is usually too narrow, unless the bands are inverted, so it needn't be nearer the real one than the gap without."], "caution": "Some of these results are doubtful; see the notes after them.", "values": {"static_permittivity": 22.4, "electronic_permittivity": 13.3, "ionic_permittivity": 9.15, "refractive_index": 3.64, "principal_refractive_indices": [3.021, 3.914, 3.914], "birefringence": 0.894, "reflectance_below_the_gap": 0.324, "electronic_polarisability_Å3_per_formula_unit": 28.0, "static_permittivity_tensor": [[28.5, 0, 0], [0, 28.5, 0], [0, 0, 10.2]], "electronic_permittivity_tensor": [[15.3, 0, 0], [0, 15.3, 0], [0, 0, 9.13]], "born_charges_e": [{"site": "Ga", "mean": 3.8, "tensor": [[4.61, 0, 0], [0, 4.61, 0], [0, 0, 2.18]]}, {"site": "Si", "mean": 1.49, "tensor": [[2.13, 0, 0], [0, 2.13, 0], [0, 0, 0.2]]}, {"site": "Te", "mean": -1.76, "tensor": [[-2.56, 0, 0.29], [0, -1.94, 0], [0.26, 0, -0.79]]}], "infrared_active_frequencies_cm-1": [78, 80, 92, 115, 162, 241, 362], "permittivity_that_each_adds": [0.12, 0.05, 5.3, 3.03, 0.24, 0.05, 0.36], "other_optical_frequencies_cm-1": [52, 57, 90, 99, 112, 113, 113, 124, 152, 362, 488], "highest_polar_longitudinal_frequency_cm-1": 368}, "structure": {"cell": {"a": 6.887, "c": 7.111}, "sites": [["Ga", "2c", "1/3", "2/3", 0], ["Si", "2e", 0, 0, 0.1615], ["Te", "6k", 0.3515, 0, 0.2524]], "relaxed_in": "r²SCAN+rVV10", "starting_structure": "a calculated one from the Alexandria database"}, "ground_state": {"method": "r²SCAN+rVV10", "program": "dft", "energy_above_hull_meV_per_atom": 51, "magnetic_order": "none"}, "notes_on_the_results": {"notes": ["The least direct gap is only 0.53 eV in r²SCAN+rVV10, whose gaps are usually too narrow, so the electronic permittivity and the figures that grow with it may be too large. In our tests r²SCAN's ε∞ was 7% above measurement in GaAs, but 29% in Cu₂O, whose band edge has d states.", "Of the 9.15 that the ions add to the mean permittivity, 5.30 comes from the vibration at 92 cm⁻¹ (kinetic energy 49% Ga and 48% Te) and 3.03 from that at 115 cm⁻¹ (68% Te and 31% Ga). The lowest vibration that adds 0.1 or more is at 78 cm⁻¹ (92% Te), and adds 0.12. The polar vibrations' mean frequency, weighted by what each adds and taken over inverse squares, is 101 cm⁻¹.", "The lowest optical vibration's kinetic energy is 59% Te and 41% Ga, and the highest one's 99% Si.", "Spin–orbit coupling more than halves the gap in r²SCAN+rVV10, so these values, which leave it out, may be far off.", "The structure's symmetry forbids piezoelectricity.", "The remaining notes are on the crystal's structure and ground state.", "In r²SCAN+rVV10, a gap as narrow as this crystal's is often half the real one, or less."]}, "run_times": {"this_property": ["r²SCAN+rVV10 finite-difference Γ-point phonons with their ground state (10 atoms, 150 k-points): 42 s on 16 vCPUs (AMD EPYC).", "r²SCAN DFPT permittivity and Born charges with their ground state (10 atoms, 150 k-points, 648-point k-mesh for the density and further k-points of its own for the field's response): 3.4 min on 16 vCPUs (AMD EPYC).", "Together these used 65 vCPU-minutes."]}}